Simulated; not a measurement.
{"property": "capture of carriers at a defect's level", "host": "α-Al₂O₃", "formula": "Al2O3", "space_group": "R-3c", "defect": "Si on a site of Al next to Zn on a site of Al", "symbol": "Si_Al–Zn_Al", "level": "(+1/0)", "method": "Every value is calculated by DFT, and not measured, in our plane-wave PAW DFT code. Each is under its method's name: the screened hybrid HSE06; DD-r²SCAN, which is r²SCAN with a share of 1/ε∞ = 0.322 of unscreened exact exchange; the middle-range hybrid HISS; or plain r²SCAN, whose gap is too narrow. The cell has 190 sites, on r²SCAN's lattice, with one mean-value k-point and smooth cutoffs centred on 510 eV (HSE06 and HISS) and 540 eV (DD-r²SCAN and r²SCAN). Each charge's start came from a search of many sites, shapes and spins in r²SCAN and HSE06, on an earlier build. HSE06 relaxed those starts. To find two states that a downhill path joins, one charge's structure is then given the other charge and relaxed. Each method relaxed both states at those spins, and followed each along the line through the minima, with closed shells kept unpolarised. Lower electronic states were searched for at both minima's structures, and not at the other points. The points take a looser SCF tolerance than the default, which moved a test's energy by under 0.2 meV. Where the carrier leaves its orbital on the defect, the difference of the two curves is extended as a straight line. Levels have Kumagai and Oba's correction (Phys. Rev. B 89, 195205), and count from that method's own band edges. The ions beyond the cell are added, as a second vibration that a point charge displaces, to the relaxation energies, Huang–Rhys factors, light, barriers and cross-sections. Cross-sections follow Alkauskas, Yan and Van de Walle (Phys. Rev. B 90, 075202), on each method's anharmonic curves. All take HSE06's electron–phonon coupling with the bands within 26 meV of the edge, uncorrected for the cell's charge, and a point charge's Sommerfeld factor at HSE06's harmonic mean mass. That analysis is by our own code. There is no spin–orbit coupling, dispersion term, vibrational entropy or narrowing of the gap by vibrations.", "lab_check": {"result": "This kind missed most of the marks that were set before it was compared with measurements. Only its levels passed. The figures are HSE06's, mostly for Si, Ge and GaN, and no gate oxide or silicon nitride was checked.", "levels": "Passed in HSE06 and DD-r²SCAN, and missed in the other two. 55 of 57 were found, and missed by 0.13 eV on average (10% of the gap), and by up to 0.67. DD-r²SCAN's missed by 0.13, HISS's by 0.18 and r²SCAN's by 0.28. Differences within a host missed by 0.14 eV, which is 90% of their mean size, though those over 0.2 eV had the right sign in 93% of pairs. The only three in oxides (Ga₂O₃ and ZnO) were all about 0.4 eV too shallow (34 to 71% of their depth). HSE06's gaps of GaN and AlN are 8% too narrow, and the other hybrids' 5 to 16% too wide. Oxides' gaps may be further off.", "relaxation_energies": "Missed. 20 were too large by 0.17 eV on average (53% of the measured mean), as an offset and not a factor, and the other hybrids' were larger still. In GaN about 0.07 eV of that comes from how the measured ones are defined. Changes within a host were good to 28%, and those over 0.1 eV had the right sign in 96% of pairs. Ten phonon energies were 37% too low, largely as they leave out the ions beyond the cell.", "light": "Missed. All 16 energies were too low, by 0.45 eV on average (17%; DD-r²SCAN's missed by 12% and HISS's by 11%) and by up to 1.3 in ZnO, though changes over 0.2 eV within a host all had the right sign. Ten widths in GaN were within 11% on average, but their order was unreliable.", "cross_sections": "Missed badly. 30 of 44 got a value. The 16 that release under three times their relaxation energy were off by a median factor of 10, and by up to 10⁵. The other 14 were off by a median factor of about 6,000, and by up to 10¹⁰ or more, nearly all too low, as were all 7 at attractive centres.", "barriers": "Missed. The cross-sections' own had a value for only 11, which missed by 0.02 eV on average, or as much as their size. Of the 16 classical barriers on the curves, 8 were under 0.1 eV, and the rest were 0.12 to 2.3 eV. So a high barrier or a small cross-section here doesn't show that the real capture is slow."}, "known_error": "A random sample, of 69 levels of 25 defects, was repeated in HSE06 in a cell about twice as large, at one k-point. In gaps over 2 eV the levels moved by 0.3% of the gap on average, the relaxation energies by 1.5% of their mean and the barriers by 5% of theirs. In narrower gaps those were 1.3%, 7% and 27%, the last mostly in a few cases. Cross-sections typically moved under twofold, but at worst by over 10⁵ (in Ge). By the later, fuller set of those repeats, about one in nine distances between the minima, and one in seven Huang–Rhys factors, moved by 10% or more. Searching 26 crossings in all coordinates changed their barriers by about 20% of their mean, and lowered 5 by over 0.1 eV. In a small cell, VASP's HSE06 repeated 172 sums of the two relaxation energies to 0.3% of their mean in the wider gaps, and to 0.5% in the narrower. In one more it ended in another electronic state, and was 55% higher. A barrier that rests on an extended curve is rough. Searching 61 defects again, with three times the random moves, found a lower state at 7 of their 183 stable charges (4%).", "definitions": "Q is the mass-weighted distance along the straight line from the higher charge's minimum (x = 0) to the lower's (x = 1). A charge's relaxation energy is its energy at the other's structure above its own minimum. Its phonon energy is from the cell's curvature along Q about that minimum, and its Huang–Rhys factor counts the phonons in its relaxation. A barrier on the curves is the least classical energy at which the two states meet, with the carrier at its band's edge. Tunnelling or a crossing off the line can make a real activation energy far lower, and a repulsive centre's field adds to it. Marcus's is (released − λ)²/4λ, for the mean relaxation energy λ, where the two are within twofold. A capture is inverted if it releases more than the final charge's relaxation energy. Light's energies are vertical ones, between the level and that band's edge. They're given where they lie in the gap and both charges keep the carrier on the defect, and don't show that it glows. A width is at half height, for a Gaussian. It takes one vibration along the line for all those in the cell, and so is narrower than they would give wherever soft and stiff ones both take part. A cross-section is for direct capture by many phonons alone, into one final structure, and is the coefficient over √(3kT/m), with the density-of-states mass. It leaves out capture through excited or hydrogen-like states, other vibrations, Auger capture and light, so a real one can be far larger. The carrier is taken to be in its band, though many oxides trap holes by themselves. A host's atom between the sites, with an empty site beside it, has sometimes just swung aside by about 1 Å, with its bonds whole. A small v is a vacancy.", "notes_with_values_in_HSE06_unless_they_name_another_method": ["Some of these results are doubtful; see the notes after them."], "band_gap_eV": {"HSE06": 8.11, "DD-r²SCAN": 10.15, "HISS": 9.45, "r²SCAN": 7.15}, "level_above_valence_band_eV": {"HSE06": 0.65, "DD-r²SCAN": 1.6, "HISS": 0.85, "r²SCAN": 0.39}, "distance_between_the_minima_u½Å": {"HSE06": 1.31, "DD-r²SCAN": 1.71, "HISS": 1.46, "r²SCAN": 1.21}, "longest_move_of_an_atom_Å": {"HSE06": 0.12, "DD-r²SCAN": 0.15, "HISS": 0.13, "r²SCAN": 0.11}, "part_of_each_relaxation_energy_from_ions_beyond_the_cell_eV": 0.39, "states": [{"charge": 1, "net_spin_μB": 1, "structure_in_HSE06": "One Si lies on a 6-fold site of Al, with 6 O at 1.73 to 1.88 Å. One Zn lies on a 6-fold site of Al, with 6 O at 1.92 to 2.24 Å. Those two atoms are 3.63 Å apart.", "relaxation_is_a_rough_one_from_an_extended_curve_in": "r²SCAN", "relaxation_energy_eV": {"HSE06": 0.79, "DD-r²SCAN": 1.17, "HISS": 0.9, "r²SCAN": 0.69}, "phonon_energy_meV": {"HSE06": 46, "DD-r²SCAN": 54, "HISS": 46, "r²SCAN": 43}, "Huang_Rhys_factor": {"HSE06": 12.0, "DD-r²SCAN": 18.0, "HISS": 15.0, "r²SCAN": 11.0}}, {"charge": 0, "net_spin_μB": 0, "structure_in_HSE06": "One Si lies on a 6-fold site of Al, with 6 O at 1.71 to 1.88 Å. One Zn lies on a 6-fold site of Al, with 6 O at 1.92 to 2.31 Å. Those two atoms are 3.69 Å apart.", "relaxation_energy_eV": {"HSE06": 0.89, "DD-r²SCAN": 1.6, "HISS": 1.0, "r²SCAN": 0.8}, "phonon_energy_meV": {"HSE06": 49, "DD-r²SCAN": 60, "HISS": 48, "r²SCAN": 48}, "Huang_Rhys_factor": {"HSE06": 14.0, "DD-r²SCAN": 24.0, "HISS": 16.0, "r²SCAN": 12.0}}], "electron_capture": {"reaction": "Si_Al–Zn_Al(+1) + e⁻ → Si_Al–Zn_Al(0)", "centre": "attractive", "energy_released_eV": {"HSE06": 7.46, "DD-r²SCAN": 8.55, "HISS": 8.6, "r²SCAN": 6.76}, "barrier_on_the_curves_eV": {"HSE06": "over 2.5", "DD-r²SCAN": "over 2.5", "HISS": "over 2.5", "r²SCAN": "over 2.5"}, "Marcus's_barrier_eV": {"HSE06": "over 2.5", "DD-r²SCAN": "over 2.5", "HISS": "over 2.5", "r²SCAN": "over 2.5"}, "emitted_light_eV": {"HSE06": 6.57, "DD-r²SCAN": 6.95, "HISS": 7.59, "r²SCAN": 5.96}, "its_width_at_0_K_eV": {"HSE06": 0.62, "DD-r²SCAN": 0.8, "HISS": 0.64, "r²SCAN": 0.6}, "absorbed_light_that_frees_the_carrier_eV": {"DD-r²SCAN": 9.72}, "doubts_on_the_cross_section": "In HSE06 the capture releases over three times its relaxation energy, where one vibration gives far too little, and other routes usually take over. The coupling along the line is very weak, as it is where symmetry forbids it, so other vibrations, or a band just past the edge, may carry the capture. An attractive centre often captures much faster through its hydrogen-like states.", "direct_multiphonon_cross_section_at_300_K_cm²": {"HSE06": "under 1e-24", "DD-r²SCAN": "under 1e-24", "HISS": "under 1e-24", "r²SCAN": "under 1e-24"}, "in_HSE06": {"coupling_eV_per_u½Å": 0.002, "coupling_taken_at": "Si_Al–Zn_Al(0)", "Sommerfeld_factor_at_300_K": 10.0}}, "hole_capture": {"reaction": "Si_Al–Zn_Al(0) + h⁺ → Si_Al–Zn_Al(+1)", "centre": "neutral", "energy_released_eV": {"HSE06": 0.65, "DD-r²SCAN": 1.6, "HISS": 0.85, "r²SCAN": 0.39}, "barrier_rests_on_an_extended_curve_in": "DD-r²SCAN and r²SCAN", "barrier_on_the_curves_eV": {"HSE06": 0.01, "DD-r²SCAN": 0.02, "HISS": 0.0, "r²SCAN": 0.04}, "Marcus's_barrier_eV": {"HSE06": 0.01, "DD-r²SCAN": 0.01, "HISS": 0.0, "r²SCAN": 0.04}, "emitted_light_eV": {"DD-r²SCAN": 0.43}, "absorbed_light_that_frees_the_carrier_eV": {"HSE06": 1.54, "DD-r²SCAN": 3.2, "HISS": 1.85, "r²SCAN": 1.19}, "direct_multiphonon_cross_section_at_300_K_cm²": {"HSE06": 1.9e-16, "DD-r²SCAN": 2.1e-16, "HISS": 2.7e-16, "r²SCAN": 8.1e-17}, "its_range_among_the_hybrids_in_decades": 0.2, "in_HSE06": {"coupling_eV_per_u½Å": 0.0065, "coupling_taken_at": "Si_Al–Zn_Al(+1)", "Sommerfeld_factor_at_300_K": 1.0, "coefficient_at_300_K_cm³_per_s": 1.5e-09, "cross_section_cm²": {"150 K": 2.9e-16, "450 K": 1.5e-16}, "its_activation_energy_near_300_K_eV": -0.02}}, "agreement_between_methods": {"the_level_lies": {"in the gap's lower half": "HSE06, DD-r²SCAN, HISS and r²SCAN"}, "the_lower_barrier_on_the_curves_is": {"the hole's": "HSE06, DD-r²SCAN, HISS and r²SCAN"}, "the_electron's_capture_is": {"inverted": "HSE06, DD-r²SCAN, HISS and r²SCAN"}, "the_hole's_capture_is": {"not inverted": "HSE06, HISS and r²SCAN", "inverted": "DD-r²SCAN"}, "range_of_λ_among_the_hybrids_as_percent_of_its_mean": 52}, "atoms_in_HSE06": {"orbital_that_takes_the_carrier": "By Löwdin's projections at x = 0.5 and one k-point, which can make like atoms differ, it has 18% on O11 (mostly p), 18% on O10 (mostly p), 16% on O7 (mostly p), 14% on O8 (mostly p) and 11% on Zn1 (mostly d), and 4% on the half of the atoms that is furthest from the defect.", "bonds_and_near_distances_that_change_most_Å_from_+1_to_0": ["O11–Zn1 2.067 → 2.191", "O10–Zn1 2.057 → 2.175", "O1–Zn1 2.242 → 2.313", "Al3–O8 1.947 → 1.889", "O10–Al4 1.874 → 1.816", "Al2–O12 1.952 → 2.008"], "columns": "atom | place at x = 0, in Å from the defect's middle | move to x = 1, in Å | moments at x = 0 and 1, in μB | Bader charges likewise", "nearest_atoms": ["Si1 | -0.01 -1.39 -1.16 | 0.00 0.01 0.00 | 0.00 0.00 | 3.31 3.30", "Zn1 | 0.01 1.39 1.16 | -0.01 -0.01 0.12 | 0.15 0.00 | 1.48 1.38", "O1 | -0.75 -0.04 -0.38 | 0.00 -0.01 0.01 | 0.00 0.00 | -1.67 -1.68", "O2 | -0.85 -2.69 -0.31 | 0.00 0.00 0.00 | 0.00 0.00 | -1.71 -1.71", "O3 | 1.54 -1.47 -0.31 | 0.01 -0.01 0.00 | 0.00 0.00 | -1.71 -1.71", "O4 | 0.70 -2.61 -2.37 | 0.00 0.00 0.00 | 0.00 0.00 | -1.71 -1.71", "O5 | 0.70 -0.17 -2.39 | 0.00 0.00 0.00 | 0.00 0.00 | -1.71 -1.71", "O6 | -1.42 -1.40 -2.41 | 0.00 0.00 0.00 | 0.00 0.00 | -1.71 -1.71", "O7 | -1.75 1.24 1.91 | -0.05 -0.01 0.03 | 0.16 0.00 | -1.50 -1.64", "O8 | 0.96 -0.09 1.93 | 0.04 -0.04 0.02 | 0.15 0.00 | -1.51 -1.64", "O9 | 0.78 2.99 1.95 | 0.01 0.02 0.00 | -0.01 0.00 | -1.64 -1.64", "O10 | -0.73 2.65 -0.29 | -0.02 0.02 -0.02 | 0.19 0.00 | -1.51 -1.68", "O11 | 1.47 1.34 -0.30 | 0.03 0.01 -0.03 | 0.19 0.00 | -1.51 -1.68", "Al1 | -0.01 1.36 -1.56 | 0.01 0.02 0.07 | 0.00 0.00 | 2.59 2.59", "Al2 | 2.37 -0.01 0.60 | -0.03 0.03 -0.01 | 0.00 0.00 | 2.59 2.59", "Al3 | 2.38 0.00 3.26 | -0.01 -0.02 -0.02 | 0.00 0.00 | 2.59 2.59", "Al4 | -2.42 2.74 -1.10 | 0.03 0.00 0.01 | 0.00 0.00 | 2.59 2.59", "O12 | 3.09 -1.28 1.89 | 0.04 -0.01 0.00 | 0.02 0.00 | -1.71 -1.72"]}, "curves_in_HSE06": {"columns": "x | Q in u½Å | the cell's energy in eV above its own minimum, of Si_Al–Zn_Al(+1) | of Si_Al–Zn_Al(0). Brackets mark a point that the curve leaves out, as one charge's electrons are changing their state there or before it, and a dash one that wasn't obtained.", "points": ["-2.30 | -3.03 | 2.617 | 5.668", "-1.72 | -2.26 | 1.414 | 3.787", "-1.15 | -1.51 | 0.612 | 2.336", "-0.58 | -0.76 | 0.149 | 1.241", "0.00 | 0.00 | 0.000 | 0.495", "0.25 | 0.33 | 0.027 | 0.278", "0.50 | 0.66 | 0.104 | 0.123", "0.75 | 0.99 | 0.229 | 0.031", "1.00 | 1.31 | 0.397 | 0.000", "1.53 | 2.02 | (0.837) | 0.140", "2.10 | 2.76 | – | 0.600", "2.69 | 3.53 | – | 1.402", "3.29 | 4.32 | – | 2.604"]}, "host_crystal": {"primitive_cell_Å": ["-4.7596 0.0000 0.0000", "2.3798 -4.1219 0.0000", "-2.3798 1.3740 4.3321"], "supercell_matrix": [[-2, -3, -1], [0, 2, -1], [3, 0, -1]], "nearest_image_Å": 12.7, "means_over_directions_in_r²SCAN": {"optical_permittivity": 3.1, "static_permittivity": 10.1, "mean_longitudinal_optical_phonon_meV": 108}, "masses_of_one_band_and_valley_in_HSE06": {"electron": {"density_of_states": 0.38, "harmonic_mean": 0.38}, "hole": {"density_of_states": 2.1, "harmonic_mean": 0.9}}}, "notes_on_the_results": {"notes_with_values_in_HSE06_unless_they_name_another_method": ["This Si_Al–Zn_Al(0) lies 0.09 eV above the lowest that was found at that charge, and so is metastable. The level between the two charges' lowest states is at 0.56 eV from the valence band's edge.", "In DD-r²SCAN the carrier changes its orbital on the defect between the minima. The curves keep to one orbital, so barriers beyond that change are less sure."]}, "run_times": ["HSE06 relaxation and search for lower electronic states in our DFT code, 4 runs (190 atoms): 18 to 64 s each on one H100.", "HSE06 in our DFT code: both charges' relaxations, the points of both curves, and the searches for lower electronic states (190 atoms): 171 s on one H100.", "HSE06 relaxation of the perfect supercell, and band edges in the primitive cell, in our DFT code (190 atoms): 22 s on one H200.", "HSE06 electron–phonon couplings with the band edges in our DFT code (190 atoms): 114 s on one H100.", "DD-r²SCAN in our DFT code: both charges' relaxations, the points of both curves, and the searches for lower electronic states (190 atoms): 259 s on one H100.", "DD-r²SCAN relaxation of the perfect supercell, and band edges in the primitive cell, in our DFT code (190 atoms): 14 s on one H200.", "HISS in our DFT code: both charges' relaxations, the points of both curves, and the searches for lower electronic states (190 atoms): 225 s on one H100.", "HISS relaxation of the perfect supercell, and band edges in the primitive cell, in our DFT code (190 atoms): 28 s on one H200.", "r²SCAN in our DFT code: both charges' relaxations, the points of both curves, and the searches for lower electronic states (190 atoms): 690 s on 32 vCPUs (AMD EPYC 9755).", "r²SCAN relaxation of the perfect supercell, and band edges in the primitive cell, in our DFT code (190 atoms): 12 s on 32 vCPUs (AMD EPYC)."]}